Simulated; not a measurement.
{"formula": "WSeS", "space_group": "P-6m2", "property": "Seebeck coefficient against doping and temperature", "of": {"carriers": "holes"}, "method": {"name": "Boltzmann equation at a constant relaxation time, on HSE06's bands with spin–orbit coupling, as our own script fitted them to its levels and r²SCAN's", "program": "The DFT code and BoltzTraP2 26.3.1", "known_error": "In our tests on 16 doped crystals with gaps under 1 eV in r²SCAN, it missed 66 measured coefficients by 20 μV/K in the median, and nine in ten by under 70. Our checks add no k-points between the lines that a note describes, so a value can occasionally be off by several times what they show, above all where many bands cross near an edge, as in a supercell."}, "notes": ["Each mass is that of one parabolic band with as many holes and the same conductivity or Seebeck coefficient. Those are of the holes alone, and count the undoped crystal's own among them.", "While one sign of carrier conducts, the coefficient depends on how the relaxation time changes with energy, and not on its length. The second set of values has scattering in proportion to the density of states, which in doped crystals missed measurements by more, nearly always falling short, and sometimes had the wrong sign.", "The highest power factor is sought among the dopings of 10¹⁷ to 10²¹ per cm³ that give the coefficient the carriers' own sign, and leave the Fermi level within 0.5 eV of the gap.", "Doping only moves the Fermi level in the static crystal's bands, which is crude at 10²¹ per cm³. Phonon drag and polarons are left out, and whether the crystal can be so doped or so heated isn't calculated.", "The remaining notes are on the crystal's structure and ground state.", "With spin–orbit coupling a gap in r²SCAN+rVV10 is usually too narrow, so it needn't be nearer the real one than the gap without."], "caution": "Some of these results are doubtful; see the notes after them.", "structure": {"cell": {"a": 3.232, "c": 12.826}, "sites": [["W", "1a", 0, 0, 0], ["W", "1d", "1/3", "2/3", 0.5], ["Se", "2g", 0, 0, 0.3682], ["S", "2h", "1/3", "2/3", 0.1203]], "relaxed_in": "r²SCAN+rVV10", "starting_structure": "a calculated one from the Alexandria database"}, "values": {"net_doping_per_cm3": [1e+18, 1e+19, 1e+20, 1e+21], "seebeck_coefficient_microvolt_per_K": {"300 K": [462, 265, 89, 21], "600 K": [542, 345, 161, 47], "900 K": [497, 400, 212, 77]}, "seebeck_coefficient_with_scattering_by_density_of_states_microvolt_per_K": {"300 K": [435, 241, 60, 0], "600 K": [502, 304, 113, 5], "900 K": [458, 346, 154, 17]}, "seebeck_coefficient_by_axis_microvolt_per_K": {"a": {"300 K": [462, 265, 87, 22], "600 K": [539, 342, 157, 47], "900 K": [490, 395, 207, 75]}, "c": {"300 K": [431, null, null, null], "600 K": [694, 499, 309, null], "900 K": [null, null, null, null]}}, "conductivity_over_relaxation_time_1e18_per_ohm_m_s": {"300 K": [0.048, 0.48, 4.3, 29], "600 K": [0.043, 0.43, 4.0, 27], "900 K": [0.043, 0.38, 3.6, 26]}, "conductivity_over_relaxation_time_by_axis_1e18_per_ohm_m_s": {"a": {"300 K": [0.072, 0.71, 6.4, 38], "600 K": [0.063, 0.63, 5.8, 37], "900 K": [0.062, 0.55, 5.2, 35]}, "c": {"300 K": [0.0015, null, null, null], "600 K": [0.0025, 0.025, 0.35, null], "900 K": [null, null, null, null]}}, "undoped_seebeck_coefficient_microvolt_per_K": {"600 K": -217, "900 K": -168}, "undoped_seebeck_coefficient_with_scattering_by_density_of_states_microvolt_per_K": {"600 K": -119, "900 K": -135}, "undoped_seebeck_coefficient_by_axis_microvolt_per_K": {"a": {"600 K": -227, "900 K": -180}, "c": {"600 K": null, "900 K": null}}, "undoped_conductivity_over_relaxation_time_1e18_per_ohm_m_s": {"600 K": 0.00059, "900 K": 0.022}, "undoped_conductivity_over_relaxation_time_by_axis_1e18_per_ohm_m_s": {"a": {"600 K": 0.00087, "900 K": 0.032}, "c": {"600 K": null, "900 K": 0.0013}}, "undoped_carriers_of_each_sign_per_cm3": {"600 K": 5400000000000000.0, "900 K": 2.2e+17}, "fermi_level_below_the_valence_band_top_eV": {"300 K": [-0.08, -0.01, 0.09, 0.38], "600 K": [-0.21, -0.09, 0.06, 0.37], "900 K": [-0.36, -0.18, 0.02, 0.35]}, "conductivity_mass_in_electron_masses": {"300 K": [0.58, 0.59, 0.66, 0.98], "600 K": [0.66, 0.66, 0.71, 1.0], "900 K": [0.73, 0.74, 0.78, 1.1]}, "seebeck_mass_in_electron_masses": {"300 K": [0.78, 0.77, 0.67, 0.7], "600 K": [0.73, 0.73, 0.73, 0.79], "900 K": [0.75, 0.75, 0.77, 0.88]}, "highest_power_factor_over_relaxation_time_1e10_W_per_m_K2_s": {"300 K": 4.3, "600 K": 10, "900 K": 19}, "doping_at_that_power_factor_per_cm3": {"300 K": 3e+19, "600 K": 2e+20, "900 K": 3e+20}, "seebeck_coefficient_at_that_power_factor_microvolt_per_K": {"300 K": 167, "600 K": 132, "900 K": 138}, "gap_of_these_bands_eV": 0.98}, "ground_state": {"method": "r²SCAN+rVV10", "program": "dft", "energy_above_hull_meV_per_atom": 13, "magnetic_order": "none"}, "notes_on_the_results": {"notes": ["The bands are r²SCAN's, corrected by a fit to HSE06's own levels at 44 k-points. Near the edges the fit misses a point that is left out of it by about 2 meV, on average.", "The bands have a gap of 0.98 eV, against a gap of 0.71 eV in r²SCAN with spin–orbit coupling.", "The sums count the calculated bands' states within 1.2 eV of the band edges, with BoltzTraP2's limit on the Fermi function's argument (fd._FD_XMAX) set to 60. For the second set, our script finds the mean squared velocity at each energy in bins of 0.005 meV, on up to eight randomly shifted k-meshes.", "BoltzTraP2 interpolated the bands from 150 k-points that symmetry leaves distinct, and misses further points near the edges by about 2 meV. The crystal's lattice planes lie up to 12.8 Å apart, so each k-point near a band edge was put on a line of 12 across the zone, at right angles to those planes. As a check, the sums were repeated with lines of half as many, and with a Fourier series that is smoother from one line to the next, each time with other random shifts. That changes the given tables of Seebeck coefficients and conductivities by 5% or less, with a coefficient's size taken as at least 86 μV/K and at most 500. Any that it changes by over 5%, or doesn't give, is null, as is an axis's coefficient wherever its conductivity is. So is any mass or power factor that rests on one, or itself changes by over 10%, or whose best doping isn't settled. The values along an axis are null wherever it conducts under 2% as well as the best, since the fit's errors of a few meV can exceed the bands' own dispersion along it.", "The undoped crystal's own electrons and holes change the coefficient by 10 μV/K or more up to 10¹⁸ per cm³ at 900 K, and the second set's often at heavier doping and lower temperature too. Those values hang on the gap, and on giving electrons and holes the same relaxation time.", "The undoped values hang on the gap, and the coefficient above all on the assumption that electrons and holes have the same relaxation time. At 600 K they hold only for a perfect crystal, since a real one's defects can outnumber so few carriers. At 300 K so few carriers cross the gap that they aren't given.", "The values without an axis are for grains of all orientations side by side. It can conduct under 5% as well along c as it does at best, so the coefficient there is of little use, and a few carriers of the other sign can set it.", "The remaining notes are on the crystal's structure and ground state.", "The crystal's relaxation began in space group P3m1 with 6 atoms in the primitive cell, and ended within 0.03 Å of the higher symmetry of space group P-6m2.", "At its size, the gap in r²SCAN+rVV10 is typically 20 to 40% too narrow, by our tests, and can be under half the real one."]}, "run_times": {"this_property": ["r²SCAN single point, 2 runs (6 atoms): 5 s (98 k-points) and 6 s (432 k-points) on 4 vCPUs (AMD EPYC).", "r²SCAN single point with band energies, 2 runs (6 atoms, 300 k-points): 8 s (bands at 12 k-points) and 14 s (bands at 124 k-points) on 4 vCPUs (AMD EPYC).", "r²SCAN+SOC single point with band energies, 3 runs (6 atoms, 243 k-points): from 12 s (bands at 38 k-points) to 26 s (bands at 92 k-points) on 16 vCPUs, summing to 51 s.", "r²SCAN+SOC single point with band energies, 2 runs (6 atoms, 243 k-points): 27 s (bands at 14 k-points) and 30 s (bands at 13 k-points) on 4 vCPUs (AMD EPYC).", "Gaussian-process model of a hybrid's correction to the bands, 3 runs: 1 to 2 s each on 4 vCPUs (AMD EPYC), summing to 5 s.", "HSE06+SOC single point with band energies, 2 runs (6 atoms, 72 k-points, light settings): 1.7 min (bands at 12 k-points) and 2.0 min (bands at 18 k-points) on 16 vCPUs (AMD EPYC).", "BoltzTraP2, band interpolation and Boltzmann transport, 3 runs (6 atoms, 8 bands): from 17 s (96 irreducible k-points) to 19 s (150 irreducible k-points) on 4 vCPUs (AMD EPYC), summing to 53 s.", "Together these used 83 vCPU-minutes."]}}